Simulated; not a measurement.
{"formula": "Ca2Au3Sn2", "space_group": "R-3m", "property": "Mössbauer parameters", "of": {"nucleus": "119Sn"}, "method": {"name": "r²SCAN", "program": "dft", "known_error": "In our tests its isomer shifts missed 27 measured ones by 0.12 mm/s on average, and its splittings were typically a quarter off, and too large for tin(II)."}, "notes": ["The parameters are for atoms at rest. Velocities are for the γ ray of 23.87 keV. The splitting has the sign of eQVzz, for the excited level's tabulated quadrupole moment Q of −132 mb (Stone, IAEA, INDC(NDS)-0833, 2021). A site's number counts its element's sites in the structure's order.", "The isomer shift is against CaSnO₃ or SnO₂, from the density at the nucleus by a straight line that is fitted to the measured shifts of 27 sites. How well it ranks similar crystals hasn't been tested.", "Spin–orbit coupling is left out, which can move the gradients at and beside Au and Sn. In our tests it moved some heavy elements' by next to nothing, and Bi's in Bi₂Se₃ by over half."], "values": {"sites": {"Sn1": {"isomer_shift_mm_per_s": 2.09, "quadrupole_splitting_mm_per_s": -0.78, "Vzz_1e21_V_per_m2": 9.45, "asymmetry": 0, "Vzz_axis": "along c (towards a neighbouring Au)"}, "Sn2": {"isomer_shift_mm_per_s": 1.83, "quadrupole_splitting_mm_per_s": -0.94, "Vzz_1e21_V_per_m2": 11.4, "asymmetry": 0, "Vzz_axis": "along c (towards a neighbouring Au)"}}, "mean_isomer_shift_mm_per_s": 1.96}, "structure": {"cell": {"a": 4.804, "c": 48.054}, "sites": [["Ca", "3a", 0, 0, 0], ["Ca", "3b", 0, 0, 0.5], ["Ca", "6c", 0, 0, 0.0765], ["Au", "6c", 0, 0, 0.1405], ["Au", "6c", 0, 0, 0.2973], ["Au", "6c", 0, 0, 0.4348], ["Sn", "6c", 0, 0, 0.2069], ["Sn", "6c", 0, 0, 0.3747]], "relaxed_in": "r²SCAN", "starting_structure": "a calculated one, made by putting other elements into a structure from the Materials Project or the Crystallography Open Database and relaxing it with the learned potential PET-OMat"}, "ground_state": {"method": "r²SCAN", "program": "dft", "energy_above_hull_meV_per_atom": 8, "magnetic_order": "none"}, "notes_on_the_results": {"notes": ["By Löwdin's projections, Sn1's valence shell holds 1.58 s and 3.07 p electrons, of which the p orbital along the axis of Vzz holds 0.96 electrons, and the two across it 1.06 each on average; Sn2's valence shell holds 1.49 s and 3.32 p electrons, of which the p orbital along the axis of Vzz holds 1.04 electrons, and the two across it 1.14 each on average. These counts move charge from anions to cations, so they compare only between sites with like neighbours, and to about 0.03 electron. In our tests an imbalance of under 0.2 electron followed the gradient poorly. In a few test crystals an s electron was worth about +3.6 mm/s of shift, and a p electron −0.4."]}, "run_times": {"this_property": ["r²SCAN single point with electric field gradients (14 atoms, 675 k-points): 14 s on 16 vCPUs (AMD EPYC).", "r²SCAN single point with electric field gradients (14 atoms, 289 k-points): 36 s on 4 vCPUs (AMD EPYC).", "r²SCAN single point (14 atoms, 338 k-points): 18 s on 16 vCPUs (AMD EPYC).", "Together these used 11 vCPU-minutes."]}}